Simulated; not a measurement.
{"formula": "NaNO", "space_group": "P2_1/c", "property": "Bader charges", "method": {"name": "r²SCAN, with Bader's analysis of the density", "program": "our DFT code", "known_error": "In our tests on over 100 crystals, our DFT code's and VASP's mean charges of an element differed by 0.01 e in the median, and by about 0.3 e at most, in perchlorates, where our DFT code's match a calculation with all the electrons."}, "notes": ["A Bader charge is not an oxidation state: in a salt it's usually smaller, and in an alloy it also counts how the atoms share the space.", "Our own script averages the atoms' charges, and gives any maximum of the density on a bond between two like atoms of a non-metal or metalloid to those atoms.", "The remaining notes are on the crystal's structure and ground state.", "The gap in r²SCAN is typically 20 to 30% too narrow, by our tests."], "structure": {"cell": {"a": 5.087, "b": 9.138, "c": 6.034, "beta": 98.73}, "sites": [["Na", "4e", 0.1808, 0.0644, 0.2811], ["Na", "4e", 0.2886, 0.7487, 0.9356], ["N", "4e", 0.2837, 0.1715, 0.8435], ["N", "4e", 0.4043, 0.0716, 0.7528], ["O", "4e", 0.0271, 0.1526, 0.8626], ["O", "4e", 0.2704, 0.5495, 0.1783]], "relaxed_in": "r²SCAN", "starting_structure": "a calculated one from the Open Quantum Materials Database"}, "values": {"mean_charges_e": {"Na": 0.89, "N": -0.04, "O": -0.84}, "mean_basin_volumes_Å3": {"Na": 8.3, "N": 11.5, "O": 14.9}}, "ground_state": {"method": "r²SCAN", "program": "our DFT code", "energy_above_hull_meV_per_atom": 72, "magnetic_order": "none"}, "run_times": {"this_property": ["Our DFT code, r²SCAN single point with Bader charges (24 atoms, 144 k-points): 12 s on 16 vCPUs (AMD EPYC)."]}}